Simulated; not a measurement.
{"series": "Al adatoms on faces of W", "what_changes": "the face", "about": "These values are gathered from the members' own records, and the series may have further members that aren't given here. A pair of members is compared in the methods that have both. The methods disagree on it if two put it in opposite orders, each by more than any stated margin, and it's otherwise too close to tell if one is within that margin. Signs are counted likewise. A percentage is null where the mean size is within the margin. Agreement between methods doesn't show that they're right.", "quantities": [{"quantity": "barrier for hopping, in the easiest direction, in eV", "methods_and_checks": ["Plane-wave PAW in the DFT code. Sites and paths were searched on a learned potential that was corrected to each member's first method, and were converged in every semilocal one, while any hybrid's values are single points. A barrier for hopping is the highest saddle on the lowest route that was found from the adatom's lowest site to a copy of it, less that site's energy. On flat faces, mostly of metals, r²SCAN+rVV10's barriers have a median error of 26% against 87 measurements, which misses our mark of 20%."], "members": [{"member": "W(100)", "note": "Its own record lists a doubt.", "r²SCAN+rVV10": 1.421, "PBEsol": 1.398, "RPBE": 1.272}, {"member": "W(110)", "r²SCAN+rVV10": 0.598, "PBEsol": 0.555, "RPBE": 0.525}, {"member": "W(211)", "note": "Its own record lists a doubt.", "PBEsol": 0.458, "r²SCAN+rVV10": 0.49, "RPBE": 0.432}], "agreement": {"margin": 0.02, "all methods": {"on_each_member's_sign": {"agree": 3, "disagree": 0}, "on_each_pair's_order": {"agree": 3, "disagree": 0}}, "PBEsol against r²SCAN+rVV10": {"on_each_member's_sign": {"agree": 3, "disagree": 0}, "on_each_pair's_order": {"agree": 3, "disagree": 0}, "mean_difference": -0.0327, "mean_absolute_difference_as_percent_of_the_mean_size": 3.9, "mean_absolute_difference_in_changes_between_members_as_percent_of_their_mean_size": 2.1}, "RPBE against r²SCAN+rVV10": {"on_each_member's_sign": {"agree": 3, "disagree": 0}, "on_each_pair's_order": {"agree": 3, "disagree": 0}, "mean_difference": -0.0933, "mean_absolute_difference_as_percent_of_the_mean_size": 11.2, "mean_absolute_difference_in_changes_between_members_as_percent_of_their_mean_size": 9.8}}}, {"quantity": "barrier for hopping, in any other direction, in eV", "methods_and_checks": ["Plane-wave PAW in the DFT code. Sites and paths were searched on a learned potential that was corrected to each member's first method, and were converged in every semilocal one, while any hybrid's values are single points. A barrier for hopping is the highest saddle on the lowest route that was found from the adatom's lowest site to a copy of it, less that site's energy. On flat faces, mostly of metals, r²SCAN+rVV10's barriers have a median error of 26% against 87 measurements, which misses our mark of 20%."], "members": [{"member": "W(100)", "note": "Its own record lists a doubt.", "r²SCAN+rVV10": 1.751, "PBEsol": 1.702, "RPBE": 1.565}, {"member": "W(211)", "note": "Its own record lists a doubt.", "PBEsol": 1.755, "r²SCAN+rVV10": 1.806, "RPBE": 1.574}], "agreement": {"margin": 0.02, "all methods": {"on_each_member's_sign": {"agree": 2, "disagree": 0}, "on_each_pair's_order": {"agree": 0, "disagree": 0, "too_close_to_tell": 1}}, "PBEsol against r²SCAN+rVV10": {"on_each_member's_sign": {"agree": 2, "disagree": 0}, "on_each_pair's_order": {"agree": 1, "disagree": 0}, "mean_difference": -0.05, "mean_absolute_difference_as_percent_of_the_mean_size": 2.8, "mean_absolute_difference_in_changes_between_members_as_percent_of_their_mean_size": 3.6}, "RPBE against r²SCAN+rVV10": {"on_each_member's_sign": {"agree": 2, "disagree": 0}, "on_each_pair's_order": {"agree": 0, "disagree": 0, "too_close_to_tell": 1}, "mean_difference": -0.209, "mean_absolute_difference_as_percent_of_the_mean_size": 11.8, "mean_absolute_difference_in_changes_between_members_as_percent_of_their_mean_size": 83.6}}}, {"quantity": "barrier for exchange with a surface atom, in eV", "methods_and_checks": ["Plane-wave PAW in the DFT code. Sites and paths were searched on a learned potential that was corrected to each member's first method, and were converged in every semilocal one, while any hybrid's values are single points. In an exchange the adatom takes a surface atom's place, and that atom becomes the adatom. On flat faces, mostly of metals, r²SCAN+rVV10's barriers have a median error of 26% against 87 measurements, which misses our mark of 20%."], "members": [{"member": "W(100)", "note": "Its own record lists a doubt.", "r²SCAN+rVV10": 2.075, "PBEsol": 1.874, "RPBE": 1.743}, {"member": "W(211)", "note": "Its own record lists a doubt.", "PBEsol": 2.263, "r²SCAN+rVV10": 2.408, "RPBE": 2.147}], "agreement": {"margin": 0.02, "all methods": {"on_each_member's_sign": {"agree": 2, "disagree": 0}, "on_each_pair's_order": {"agree": 1, "disagree": 0}}, "PBEsol against r²SCAN+rVV10": {"on_each_member's_sign": {"agree": 2, "disagree": 0}, "on_each_pair's_order": {"agree": 1, "disagree": 0}, "mean_difference": -0.173, "mean_absolute_difference_as_percent_of_the_mean_size": 7.7, "mean_absolute_difference_in_changes_between_members_as_percent_of_their_mean_size": 16.8}, "RPBE against r²SCAN+rVV10": {"on_each_member's_sign": {"agree": 2, "disagree": 0}, "on_each_pair's_order": {"agree": 1, "disagree": 0}, "mean_difference": -0.297, "mean_absolute_difference_as_percent_of_the_mean_size": 13.2, "mean_absolute_difference_in_changes_between_members_as_percent_of_their_mean_size": 21.3}}}, {"quantity": "adsorption energy, in eV", "methods_and_checks": ["Plane-wave PAW in the DFT code. Sites and paths were searched on a learned potential that was corrected to each member's first method, and were converged in every semilocal one, while any hybrid's values are single points. An adsorption energy is from the clean slab and the free atom, and is negative where the atom binds. Against 26 measured adsorption energies of metal atoms, nearly all on metals, r²SCAN+rVV10's median error is 26% (0.53 eV; always guessing the measured median gives 15%), and it binds too strongly in 21. That misses our mark of 10%."], "members": [{"member": "W(100)", "note": "Its own record lists a doubt.", "r²SCAN+rVV10": -5.253, "PBEsol": -5.184, "RPBE": -4.419}, {"member": "W(110)", "r²SCAN+rVV10": -4.367, "PBEsol": -4.317, "RPBE": -3.656}, {"member": "W(211)", "note": "Its own record lists a doubt.", "PBEsol": -5.006, "r²SCAN+rVV10": -5.044, "RPBE": -4.252}], "agreement": {"margin": 0.02, "all methods": {"on_each_member's_sign": {"agree": 3, "disagree": 0}, "on_each_pair's_order": {"agree": 3, "disagree": 0}}, "PBEsol against r²SCAN+rVV10": {"on_each_member's_sign": {"agree": 3, "disagree": 0}, "on_each_pair's_order": {"agree": 3, "disagree": 0}, "mean_difference": 0.0523, "mean_absolute_difference_as_percent_of_the_mean_size": 1.1, "mean_absolute_difference_in_changes_between_members_as_percent_of_their_mean_size": 3.5}, "RPBE against r²SCAN+rVV10": {"on_each_member's_sign": {"agree": 3, "disagree": 0}, "on_each_pair's_order": {"agree": 3, "disagree": 0}, "mean_difference": 0.779, "mean_absolute_difference_as_percent_of_the_mean_size": 15.9, "mean_absolute_difference_in_changes_between_members_as_percent_of_their_mean_size": 13.9}}}]}